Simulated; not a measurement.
{"formula": "LaTiAlGe2", "space_group": "I-4m2", "property": "Bader charges", "method": {"name": "r²SCAN, with Bader's analysis of the density", "program": "our DFT code", "known_error": "In our tests on over 100 crystals, our DFT code's and VASP's mean charges of an element differed by 0.01 e in the median, and by about 0.3 e at most, in perchlorates, where our DFT code's match a calculation with all the electrons."}, "notes": ["A Bader charge is not an oxidation state: in a salt it's usually smaller, and in an alloy it also counts how the atoms share the space.", "Our own script averages the atoms' charges, and gives any maximum of the density on a bond between two like atoms of a non-metal or metalloid to those atoms.", "Electrons between the atoms, as in an electride, count as an atom's unless the density has a maximum there."], "values": {"mean_charges_e": {"La": 1.39, "Ti": 1.15, "Al": 1.16, "Ge": -1.85}, "mean_basin_volumes_Å3": {"La": 22.7, "Ti": 12.5, "Al": 11.7, "Ge": 27.3}}, "structure": {"cell": {"a": 4.112, "c": 12.02}, "sites": [["La", "2a", 0, 0, 0], ["Ti", "2c", 0, 0.5, 0.25], ["Al", "2d", 0, 0.5, 0.75], ["Ge", "4e", 0, 0, 0.3846]], "relaxed_in": "r²SCAN", "starting_structure": "a calculated one from the Alexandria database"}, "ground_state": {"method": "r²SCAN", "program": "our DFT code", "energy_above_hull_meV_per_atom": 85, "magnetic_order": "none"}, "run_times": {"this_property": ["Our DFT code, r²SCAN single point with Bader charges (5 atoms, 864 k-points): 15 s on 4 vCPUs (AMD EPYC)."]}}